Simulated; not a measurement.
{"formula": "CaAgSbTe3", "space_group": "P2_1/m", "property": "band gap", "method": {"name": "HSE06, without phonons or spin–orbit coupling, but for the values that name the coupling", "program": "dft", "known_error": "In our tests on 80 compounds of Cu or Ag, HSE06 missed the measured gap by 0.35 eV on average, and was usually too narrow."}, "notes": ["HSE06's band edges were sought on its k-mesh, at points where the ground state's bands lie at or near their edges, and where its own levels pointed to a narrower gap. So a place that symmetry doesn't fix is usually taken from those bands, and is only rough.", "The change that spin–orbit coupling makes to the gap is from HSE06 made self-consistent with it.", "Coordinates of k are in the reciprocal axes of the conventional cell."], "structure": {"cell": {"a": 8.771, "b": 4.334, "c": 9.632, "beta": 102}, "sites": [["Ag", "2e", 0.0758, 0.25, 0.0797], ["Ca", "2e", 0.1802, 0.25, 0.7575], ["Sb", "2e", 0.6698, 0.25, 0.6532], ["Te", "2e", 0.0972, 0.25, 0.3831], ["Te", "2e", 0.5792, 0.25, 0.3379], ["Te", "2e", 0.7372, 0.25, 0.9901]], "relaxed_in": "r²SCAN+rVV10", "starting_structure": "a calculated one from the Alexandria database"}, "values": {"band_gap_eV": 1.22, "gap_type": "indirect", "valence_top_at": "Γ", "conduction_bottom_at": "near k = (0.5, 0, −0.17)", "least_direct_gap_eV": 1.34, "least_direct_gap_at": "near k = (0.53, 0, −0.25)", "band_gap_with_spin_orbit_eV": 0.96, "least_direct_gap_with_spin_orbit_eV": 1.02}, "ground_state": {"method": "r²SCAN+rVV10", "program": "dft", "energy_above_hull_meV_per_atom": 73, "band_gap_eV": 0.91, "band_gap_with_spin_orbit_eV": 0.69, "magnetic_order": "none"}, "run_times": {"this_property": ["HSE06 single point with band energies, 2 runs (12 atoms): 14 s (12 k-points, bands at 4 k-points) and 38 s (48 k-points, bands at 6 k-points) on 16 vCPUs (AMD EPYC).", "HSE06 single point (12 atoms, 48 k-points): 19 s on 16 vCPUs (AMD EPYC).", "HSE06+SOC single point with band energies (12 atoms, 12 k-points, bands at 4 k-points): 67 s on 32 vCPUs (AMD EPYC).", "Together these used 55 vCPU-minutes."]}}